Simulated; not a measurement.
{"formula": "IrPd3Ge2", "space_group": "Ibam", "property": "optical response and colour of a metal", "method": {"name": "r²SCAN", "program": "dft", "known_error": "In our tests on 21 metals, its reflectance near 633 nm missed the measured one by 4 percentage points in the median, but by 19 to 28 in copper, TiN and AuAl₂, and in an earlier test by 38 in VN."}, "notes": ["The spectrum is that of independent particles, without local fields or spin–orbit coupling. The free electrons' damping isn't calculated, but taken as 0.1 eV. The transitions between bands are smeared by 0.1 eV, and their lifetimes, which would smooth peaks and dips, are left out.", "A reflectance is a flat surface's at normal incidence, and the colour is that of its mirror reflection in daylight. They and ε are means over polarisations. The film is free-standing and has that mean ε, and the sunlight is AM1.5G. The sphere is far smaller than the wavelength, and a value for a range is a mean over photon energy.", "The lowest plasmon is taken as the first energy at which ε₁ rises through zero with an ε₂ under 2, or under 5 if that zero is sharp. The strongest peak of energy loss can lie far higher. Over 8 eV ε₁ often grazes zero, so the plasmon can be many eV wide, and another zero could have counted. Its energy hasn't been tested against measurement."], "values": {"unscreened_plasma_energy_of_free_electrons_eV": 3.99, "least_unscreened_plasma_energy_over_polarisations_eV": 3.87, "polarisation_of_plasmon_and_onset": "none, as they are those of the mean ε", "lowest_plasmon_eV": 16.98, "interband_onset_eV": null, "reflectance_percent": {"450 nm": 50, "550 nm": 52, "633 nm": 55, "650 nm": 55}, "permittivity_at_633_nm": {"ε1": 8.2, "ε2": 29}, "interband_ε2": {"0.5 eV": 19, "0.75 eV": 17, "1 eV": 13, "1.25 eV": 13, "1.5 eV": 15, "2 eV": 28, "3 eV": 15, "5 eV": 7.7}, "colour_CIELAB": {"L*": 78, "a*": 2, "b*": 3, "C*": 4}, "sunlight_absorbed_by_an_opaque_piece_percent": 49, "daylight_through_a_10_nm_film_percent": 20, "width_of_hyperbolic_range_eV": 0.0, "absorption_of_a_small_sphere_in_water_um2_per_um3": {"400 to 700 nm": 12, "700 to 1350 nm": 5.0}, "mean_interband_ε2_from_800_to_2500_nm": 15}, "structure": {"cell": {"a": 5.419, "b": 12.671, "c": 5.47}, "sites": [["Ir", "4a", 0, 0, 0.25], ["Pd", "4b", 0.5, 0, 0.25], ["Pd", "8j", 0.2314, 0.3141, 0], ["Ge", "8j", 0.2325, 0.1249, 0]], "relaxed_in": "r²SCAN", "starting_structure": "a calculated one from the Alexandria database"}, "ground_state": {"method": "r²SCAN", "program": "dft", "energy_above_hull_meV_per_atom": 64, "magnetic_order": "none"}, "notes_on_the_results": {"notes": ["The free electrons' plasma energy is 3.99 eV (4.1 along a, 3.9 along b and 4.0 along c). The mean ε₁ first rises through zero at 0.94 eV, but with an ε₂ of 16 that is too damped to count as a plasmon. The lowest zero that is sharp, or has little loss, is the plasmon at 16.98 eV.", "Up to 8 eV, the mean ε₂ of the transitions between bands has a local peak of 29 at 2.0 eV. It is already over 1 at 0.3 eV, the lowest energy that is looked at, so no onset is given. A clear window, in which it stays under 1 just above the plasmon, is looked for only where the plasmon lies under 5 eV.", "At 633 nm, depending on the polarisation, it reflects 55% along a, 60% along b and 51% along c, a contrast of 10 points by the unrounded values.", "The absorption of a small sphere of it in water has no strong, clear peak between 0.5 and 5 eV, but rises to 65 μm² per μm³ by 5 eV. The sphere's plasmon needs ε₁ near −3.5 and a small ε₂.", "From 2.15 eV to 5.06 eV, ε₁ is negative for one polarisation and positive for another, and that is the widest of several such stretches. But to count as hyperbolic it has to be larger in size than ε₂ in both, and no such range is 0.05 eV wide. Within that stretch it comes nearest at 2.80 eV, where ε is 3.8 + 16i along a, −4.0 + 17i along b and 3.1 + 16i along c."]}, "run_times": {"this_property": ["r²SCAN single point with independent-particle optics (12 atoms, 320 k-points, 160-point k-mesh for the optics, 197 bands, k·p interpolation between the k-points): 2.8 min on 4 vCPUs (Intel Xeon)."]}}